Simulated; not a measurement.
{"material": "Sc₃Si₅ on InGaAs₂(001)", "family": "semiconductors under one contact", "design": {"semiconductor": "InGaAs2", "face": "(001)", "contact": "Sc3Si5"}, "name": "Sc₃Si₅ on InGaAs₂(001)", "semiconductor": "InGaAs2", "semiconductor_face": "(001)", "contact": "Sc3Si5", "contact_structure": "AlB₂ type with ordered vacancies", "contact_space_group": "P-62m", "spin": "none, so any magnetic order is left out", "terminating_element": null, "segregated_element": null, "method": "Periodic cells of alternating semiconductor and contact, each with two interfaces and its own orientation of the contact, which takes the strain. The learned potential PET-MAD chose each cell's endings and arrangement. Our DFT code then relaxed all but the semiconductor's middle in r²SCAN (PAW, 480 eV). A barrier joins r²SCAN's Fermi level to the bulk's HSE06 band edges through the electrostatic potential in that middle, with spin–orbit coupling in the valence edge. It and the interface energy are means of the cell's two interfaces. The interface energy is against the bulk semiconductor and the strained contact, whose strain energy is the learned potential's, at the chemical potentials given, which are in the middle of any range that is left free, and against the pure element for any added atoms. That with no reservoir has each cell at the potentials that favour it least, of those that the two crystals allow with the difference between the two mixed elements held as given. A relaxation has settled once its forces are under 0.12 eV/Å and the next step promises under 0.03 eV, or once they are under 0.35 eV/Å and two steps have gained under 0.03 eV.", "check_against_measurements": {"summary": "The calculated electron barriers were compared with 84 published values, for cleanly laid metals and a few silicides on 16 semiconductors, and their difference between two semiconductors under one contact was 0.42 eV off (root mean square), or 0.38 eV without two partly finished cases. Diamond, SiC, GaN and ZnO were then set aside, as their barriers had been 0.6 to 1.2 eV off in separate checks of changing the contact, and on the other eleven it was 0.30 eV off, against 0.58 eV for predicting none, with barriers that were 0.16 eV too low on average, and nearly 0.4 eV on ZnS, ZnTe and CdTe. The difference between two contacts on one III–V crystal was worse than predicting none, and so was that between two nitrides or other such compounds on Si or Ge. On Ge, counting a later comparison, six of the seven contacts that were calculated under 0.35 eV measure 0.49 to 0.60. The ordered alloys, InAs, GaSb, AlSb, AlP, BP, BAs, BeTe, CdSe, the polar faces of CdS, compound contacts on any of these but Si and Ge, hole barriers, interface energies and the effect of changing the face are unchecked.", "properties": {"electron barrier": {"bar": "missed, with an error in a change of 0.42 eV, against a bar of 0.40 and 1.50 for predicting no change, once two partly finished cases are counted", "least_change_taken_as_resolved": "0.45 eV"}}, "failed": {"a barrier's change between two contacts on one III–V crystal": "an error in a change of 0.22 eV, against a bar of 0.40 and 0.17 for predicting no change", "a barrier's change between two nitrides or other such compounds on Si or Ge": "an error in a change of 0.36 eV, against a bar of 0.40 and 0.26 for predicting no change"}}, "notes": ["arsenic's chemical potential is against its layers as r²SCAN relaxed them, which lie much further apart than in grey arsenic", "every interface is clean and at 0 K; the search lets the outer 3 to 4 Å of each crystal mix, which for a reactive metal can take up most or all of the contact, as that may be only 11 Å thick", "the search is short and can miss the lowest arrangement, and the barriers have no image lowering or band bending", "the k-mesh is shifted to leave out the zone's centre, so states at a band's very edge aren't sampled; a negative barrier means that the Fermi level lies in the band, and its size is rough", "VASP supplied the band edges' small steps from the k-mesh to the true extrema, and the spin–orbit shift", "the two mixed elements' chemical potentials differ as the energies of formation of InAs and GaAs do, or as nearly as the contact allows", "InGaAs₂ is an ordered crystal, which stands for the alloy with equal parts"], "caution": "Some of these results are doubtful; see the notes after them.", "electron_barrier_eV": -0.23, "hole_barrier_eV": 0.75, "hse06_band_gap_eV": 0.52, "interface_energy_J_per_m2": 0.05, "interface_energy_with_no_reservoir_J_per_m2": 0.81, "values_are": "means over the cells", "cells_without_a_result": 0, "barrier_standard_error_eV": 0.11, "barrier_standard_error_is": "from the difference between a cell's two interfaces", "chemical_potentials_against_the_elements_eV": {"In": -0.36, "Ga": -0.49, "As": -0.36, "Sc": -0.86, "Si": -0.51}, "cells": [{"contact_face": "(10-10)", "contact_strains_percent": [0.8, -6.8], "area_angstrom2": 69.0, "formula": "As35Ga16In16Sc30Si38", "electron_barrier_eV": -0.3, "hole_barrier_eV": 0.82, "interface_energy_J_per_m2": -0.01, "k_mesh": [4, 2, 1], "largest_force_eV_per_angstrom": 0.074, "relaxation_settled": true, "thickest_mixed_layer_angstrom": 0.0, "contact_atoms": 68, "contact_atoms_over_3.6_angstrom_from_the_semiconductors": 50, "structure_from_the_learned_potential": {"lattice_angstrom": [[4.154, 4.154, 0.0], [-8.308, 8.308, 0.0], [-2.663, 0.983, 41.412]], "species": ["Si", "Si", "Sc", "Si", "Sc", "Sc", "Si", "Si", "Si", "Sc", "Sc", "Sc", "Si", "Sc", "As", "As", "Sc", "As", "In", "In", "In", "In", "As", "As", "As", "As", "Ga", "Ga", "Ga", "Ga", "As", "As", "As", "As", "In", "In", "In", "In", "As", "As", "As", "As", "Ga", "Ga", "Ga", "Ga", "As", "As", "As", "As", "In", "In", "In", "In", "As", "As", "As", "As", "Ga", "Ga", "Ga", "Ga", "As", "As", "As", "As", "In", "In", "In", "In", "As", "As", "As", "As", "Ga", "Ga", "Ga", "Ga", "As", "As", "As", "As", "Sc", "Si", "Sc", "Sc", "Sc", "Si", "Si", "Si", "Si", "Si", "Si", "Sc", "Sc", "Sc", "Sc", "Sc", "Sc", "Si", "Si", "Si", "Si", "Si", "Si", "Sc", "Sc", "Sc", "Si", "Si", "Si", "Si", "Si", "Si", "Si", "Si", "Si", "Sc", "Sc", "Sc", "Sc", "Sc", "Sc", "Si", "Si", "Si", "Si", "Si", "Si", "Sc", "Sc", "Sc", "Si", "Si", "Si"], "cartesian_positions_angstrom": [[0.52, 7.746, -15.221], [-2.192, 10.456, -14.701], [-3.779, 6.22, -15.296], [3.296, 5.014, -14.666], [-6.508, 8.972, -15.021], [-0.996, 3.496, -15.02], [-1.125, 6.153, -14.824], [1.666, 3.362, -14.538], [-3.857, 8.807, -14.545], [-1.658, 8.223, -13.201], [0.943, 5.775, -13.201], [-4.282, 11.043, -13.009], [-3.304, 4.588, -13.063], [0.283, 2.168, -12.469], [-6.291, 8.724, -11.973], [-1.332, 4.17, -11.918], [-4.532, 7.021, -12.466], [2.331, 4.213, -11.528], [-2.266, 9.828, -10.581], [-2.064, 6.594, -10.545], [-2.075, 2.26, -10.021], [-6.167, 10.43, -9.872], [-4.222, 6.191, -8.933], [-0.136, 6.3, -8.703], [-3.974, 10.323, -8.593], [-0.014, 2.104, -8.467], [-0.035, 8.381, -7.365], [-4.141, 8.18, -7.357], [0.052, -0.046, -7.2], [-0.023, 4.25, -7.228], [-2.081, 8.296, -5.956], [-6.168, 8.296, -5.921], [2.083, 4.159, -5.924], [-2.128, 4.176, -5.944], [-2.077, 6.231, -4.323], [-6.231, 6.231, -4.323], [2.077, 2.077, -4.323], [2.077, 6.231, -4.323], [0.0, 6.231, -2.726], [-4.154, 6.231, -2.726], [-4.154, 10.385, -2.726], [0.0, 2.077, -2.726], [0.0, 8.308, -1.363], [-4.154, 8.308, -1.363], [0.0, 0.0, -1.363], [0.0, 4.154, -1.363], [-2.077, 8.308, 0.0], [-6.231, 8.308, 0.0], [2.077, 4.154, 0.0], [-2.077, 4.154, 0.0], [-2.077, 6.231, 1.597], [-6.231, 6.231, 1.597], [2.077, 2.077, 1.597], [2.077, 6.231, 1.597], [0.0, 6.231, 3.195], [-4.154, 6.231, 3.195], [-4.154, 10.385, 3.195], [0.0, 2.077, 3.195], [0.0, 8.308, 4.557], [-4.154, 8.308, 4.557], [0.0, 0.0, 4.557], [0.0, 4.154, 4.557], [-2.082, 8.292, 5.917], [-6.233, 8.315, 5.956], [2.083, 4.176, 5.929], [-2.075, 4.122, 5.95], [-2.097, 6.22, 7.496], [-2.109, 10.355, 7.497], [2.077, 2.12, 7.513], [-2.035, 2.058, 7.571], [-0.03, 6.189, 9.116], [-4.183, 6.174, 9.104], [-4.162, 10.374, 9.129], [0.057, 2.11, 9.188], [-4.287, 8.266, 10.428], [-0.052, 8.228, 10.446], [-8.099, 8.304, 10.483], [-0.043, 4.192, 10.566], [2.24, 4.252, 11.732], [-2.232, 8.16, 11.821], [-2.218, 4.16, 12.122], [-6.186, 8.138, 12.129], [-4.789, 5.916, 12.866], [-1.684, 2.022, 13.186], [-4.266, 9.414, 13.558], [-1.505, 6.4, 13.696], [0.894, 3.484, 13.776], [0.795, 6.0, 15.019], [-1.999, 8.804, 14.984], [-4.871, 11.602, 15.071], [-3.701, 7.154, 15.102], [-6.419, 9.923, 15.421], [-0.886, 4.432, 15.516], [-6.345, 7.297, 15.593], [-3.536, 4.512, 15.692], [-0.752, 1.77, 15.804], [-1.484, 6.579, 17.208], [-4.276, 9.367, 17.149], [1.304, 3.828, 17.225], [1.251, 6.552, 17.307], [-1.562, 9.304, 17.252], [-4.282, 12.064, 17.324], [-1.293, 3.981, 17.914], [-4.118, 6.74, 17.594], [-6.861, 9.526, 17.839], [-3.715, 4.349, 19.144], [-6.497, 7.128, 19.15], [-0.974, 1.558, 19.233], [0.236, 5.566, 19.19], [-2.568, 8.292, 19.1], [-5.299, 11.046, 19.179], [-1.434, 3.895, 20.668], [-4.108, 6.737, 20.372], [-6.943, 9.417, 20.636], [1.149, 6.424, 21.313], [-1.52, 9.312, 20.997], [-4.414, 12.001, 21.295], [-1.525, 6.598, 21.018], [-4.237, 9.319, 21.023], [1.23, 3.772, 20.966], [-3.462, 4.495, 22.725], [-6.327, 7.386, 22.697], [-0.717, 1.834, 22.775], [-0.465, 4.819, 22.815], [-3.58, 7.246, 22.688], [-6.024, 10.392, 22.783], [1.017, 6.358, 24.336], [-1.99, 8.85, 23.282], [-4.501, 11.873, 24.266], [-1.649, 6.528, 24.683], [-4.33, 9.194, 24.65], [1.206, 3.741, 24.858], [-1.514, 3.796, 24.654], [-4.556, 6.238, 24.533], [-7.074, 9.357, 24.6]]}, "structure_relaxed_in_r2scan": {"lattice_angstrom": [[4.154, 4.154, 0.0], [-8.308, 8.308, 0.0], [-2.632, 1.001, 41.395]], "species": ["Si", "Si", "Sc", "Si", "Sc", "Sc", "Si", "Si", "Si", "Sc", "Sc", "Sc", "Si", "Sc", "As", "As", "Sc", "As", "In", "In", "In", "In", "As", "As", "As", "As", "Ga", "Ga", "Ga", "Ga", "As", "As", "As", "As", "In", "In", "In", "In", "As", "As", "As", "As", "Ga", "Ga", "Ga", "Ga", "As", "As", "As", "As", "In", "In", "In", "In", "As", "As", "As", "As", "Ga", "Ga", "Ga", "Ga", "As", "As", "As", "As", "In", "In", "In", "In", "As", "As", "As", "As", "Ga", "Ga", "Ga", "Ga", "As", "As", "As", "As", "Sc", "Si", "Sc", "Sc", "Sc", "Si", "Si", "Si", "Si", "Si", "Si", "Sc", "Sc", "Sc", "Sc", "Sc", "Sc", "Si", "Si", "Si", "Si", "Si", "Si", "Sc", "Sc", "Sc", "Si", "Si", "Si", "Si", "Si", "Si", "Si", "Si", "Si", "Sc", "Sc", "Sc", "Sc", "Sc", "Sc", "Si", "Si", "Si", "Si", "Si", "Si", "Sc", "Sc", "Sc", "Si", "Si", "Si"], "cartesian_positions_angstrom": [[0.492, 7.727, -15.256], [-2.213, 10.434, -14.702], [-3.813, 6.197, -15.309], [3.266, 4.988, -14.642], [-6.526, 8.935, -15.041], [-1.039, 3.484, -15.011], [-1.154, 6.147, -14.804], [1.628, 3.348, -14.515], [-3.877, 8.792, -14.545], [-1.692, 8.235, -13.194], [0.916, 5.781, -13.214], [-4.28, 11.006, -12.992], [-3.328, 4.557, -13.071], [0.25, 2.14, -12.433], [-6.302, 8.719, -11.948], [-1.358, 4.156, -11.937], [-4.55, 7.03, -12.51], [2.306, 4.196, -11.53], [-2.212, 9.837, -10.567], [-2.02, 6.6, -10.573], [-2.087, 2.268, -10.05], [-6.134, 10.416, -9.873], [-4.177, 6.2, -8.884], [-0.127, 6.309, -8.671], [-3.944, 10.325, -8.577], [-0.011, 2.101, -8.486], [-0.016, 8.394, -7.349], [-4.123, 8.178, -7.345], [0.056, -0.044, -7.211], [-0.01, 4.246, -7.24], [-2.067, 8.302, -5.931], [-6.167, 8.303, -5.912], [2.089, 4.158, -5.917], [-2.107, 4.172, -5.927], [-2.077, 6.231, -4.323], [-6.231, 6.231, -4.323], [2.077, 2.077, -4.323], [2.077, 6.231, -4.323], [0.0, 6.231, -2.726], [-4.154, 6.231, -2.726], [-4.154, 10.385, -2.726], [0.0, 2.077, -2.726], [0.0, 8.308, -1.363], [-4.154, 8.308, -1.363], [0.0, 0.0, -1.363], [0.0, 4.154, -1.363], [-2.077, 8.308, 0.0], [-6.231, 8.308, 0.0], [2.077, 4.154, 0.0], [-2.077, 4.154, 0.0], [-2.077, 6.231, 1.597], [-6.231, 6.231, 1.597], [2.077, 2.077, 1.597], [2.077, 6.231, 1.597], [0.0, 6.231, 3.195], [-4.154, 6.231, 3.195], [-4.154, 10.385, 3.195], [0.0, 2.077, 3.195], [0.0, 8.308, 4.557], [-4.154, 8.308, 4.557], [0.0, 0.0, 4.557], [0.0, 4.154, 4.557], [-2.08, 8.298, 5.901], [-6.232, 8.314, 5.932], [2.082, 4.179, 5.915], [-2.074, 4.125, 5.93], [-2.093, 6.223, 7.495], [-2.094, 10.36, 7.504], [2.085, 2.114, 7.51], [-2.035, 2.061, 7.578], [-0.025, 6.213, 9.102], [-4.169, 6.187, 9.092], [-4.155, 10.384, 9.117], [0.061, 2.104, 9.169], [-4.279, 8.275, 10.426], [-0.045, 8.246, 10.47], [-8.111, 8.305, 10.491], [-0.058, 4.198, 10.557], [2.22, 4.281, 11.719], [-2.246, 8.142, 11.831], [-2.202, 4.169, 12.092], [-6.18, 8.124, 12.072], [-4.844, 5.904, 12.897], [-1.687, 2.026, 13.163], [-4.313, 9.418, 13.573], [-1.533, 6.363, 13.705], [0.851, 3.437, 13.751], [0.786, 6.003, 14.991], [-2.017, 8.805, 15.004], [-4.877, 11.596, 15.089], [-3.715, 7.154, 15.109], [-6.44, 9.925, 15.417], [-0.879, 4.427, 15.52], [-6.351, 7.308, 15.661], [-3.524, 4.509, 15.74], [-0.756, 1.773, 15.83], [-1.466, 6.587, 17.179], [-4.274, 9.378, 17.119], [1.314, 3.835, 17.169], [1.262, 6.556, 17.324], [-1.556, 9.317, 17.258], [-4.278, 12.078, 17.338], [-1.291, 3.991, 17.918], [-4.11, 6.743, 17.627], [-6.855, 9.528, 17.842], [-3.71, 4.34, 19.16], [-6.504, 7.13, 19.16], [-0.965, 1.565, 19.231], [0.262, 5.58, 19.204], [-2.532, 8.316, 19.119], [-5.276, 11.07, 19.194], [-1.425, 3.902, 20.672], [-4.1, 6.746, 20.358], [-6.935, 9.424, 20.642], [1.161, 6.412, 21.293], [-1.506, 9.322, 21.007], [-4.421, 12.007, 21.268], [-1.524, 6.615, 21.038], [-4.214, 9.322, 21.059], [1.224, 3.765, 20.963], [-3.461, 4.485, 22.709], [-6.34, 7.38, 22.689], [-0.722, 1.828, 22.768], [-0.501, 4.771, 22.805], [-3.589, 7.239, 22.673], [-6.081, 10.344, 22.757], [1.01, 6.348, 24.348], [-1.998, 8.847, 23.276], [-4.508, 11.868, 24.236], [-1.667, 6.508, 24.701], [-4.362, 9.193, 24.669], [1.199, 3.718, 24.903], [-1.531, 3.779, 24.664], [-4.555, 6.236, 24.532], [-7.09, 9.338, 24.591]]}}, {"contact_face": "(10-10)", "contact_strains_percent": [6.9, -1.1], "area_angstrom2": 103.5, "formula": "As54Ga24In24Sc37Si49", "electron_barrier_eV": -0.16, "hole_barrier_eV": 0.68, "interface_energy_J_per_m2": 0.12, "rough_electron_barriers_at_the_semiconductors_upper_and_lower_faces_from_the_field_in_its_middle_eV": [-0.38, 0.05], "k_mesh": [4, 2, 1], "largest_force_eV_per_angstrom": 0.086, "relaxation_settled": true, "thickest_mixed_layer_angstrom": 0.3, "contact_atoms": 86, "contact_atoms_over_3.6_angstrom_from_the_semiconductors": 57, "structure_from_the_learned_potential": {"lattice_angstrom": [[8.308, 0.0, 0.0], [0.0, 12.462, 0.0], [-2.005, 5.65, 40.037]], "species": ["Si", "Si", "Si", "Si", "Sc", "Sc", "Si", "Si", "Sc", "Sc", "Si", "Si", "Sc", "Sc", "Sc", "Sc", "As", "As", "As", "As", "As", "As", "In", "In", "In", "In", "In", "In", "As", "As", "As", "As", "As", "As", "Ga", "Ga", "Ga", "Ga", "Ga", "Ga", "As", "As", "As", "As", "As", "As", "In", "In", "In", "In", "In", "In", "As", "As", "As", "As", "As", "As", "Ga", "Ga", "Ga", "Ga", "Ga", "Ga", "As", "As", "As", "As", "As", "As", "In", "In", "In", "In", "In", "In", "As", "As", "As", "As", "As", "As", "Ga", "Ga", "Ga", "Ga", "Ga", "Ga", "As", "As", "As", "As", "As", "As", "In", "In", "In", "In", "In", "In", "As", "As", "As", "As", "As", "As", "Ga", "Ga", "Ga", "Ga", "Ga", "Ga", "As", "As", "Sc", "Sc", "As", "As", "As", "As", "Sc", "Sc", "Sc", "Si", "Si", "Si", "Si", "Si", "Si", "Si", "Si", "Si", "Sc", "Sc", "Sc", "Sc", "Sc", "Sc", "Sc", "Sc", "Si", "Si", "Si", "Si", "Si", "Si", "Si", "Si", "Sc", "Sc", "Sc", "Sc", "Si", "Si", "Si", "Si", "Si", "Si", "Si", "Si", "Si", "Si", "Si", "Si", "Sc", "Sc", "Sc", "Sc", "Sc", "Sc", "Sc", "Sc", "Si", "Si", "Si", "Si", "Si", "Si", "Si", "Si", "Sc", "Sc", "Sc", "Sc", "Si", "Si", "Si", "Si"], "cartesian_positions_angstrom": [[2.083, 3.826, -14.855], [6.237, 3.825, -14.849], [2.083, 10.049, -14.729], [6.238, 10.05, -14.729], [0.005, 11.983, -14.579], [4.159, 11.983, -14.58], [2.082, 1.458, -14.281], [6.236, 1.456, -14.279], [0.006, 5.611, -14.133], [4.16, 5.611, -14.133], [6.237, 7.726, -14.016], [2.083, 7.727, -14.017], [0.006, 9.434, -12.808], [4.16, 9.434, -12.808], [4.159, 2.402, -12.679], [0.004, 2.402, -12.679], [2.083, 4.454, -12.308], [6.237, 4.456, -12.307], [0.006, 12.076, -11.889], [4.16, 12.076, -11.889], [2.084, 8.331, -11.597], [6.238, 8.332, -11.596], [2.081, 1.953, -10.431], [6.235, 1.953, -10.43], [2.079, 10.834, -10.377], [6.233, 10.835, -10.377], [2.08, 6.112, -10.17], [6.234, 6.114, -10.168], [8.311, 2.107, -8.729], [4.157, 2.107, -8.729], [8.31, 10.411, -8.682], [4.156, 10.411, -8.682], [4.157, 6.196, -8.603], [0.003, 6.196, -8.604], [0.005, 0.003, -7.309], [8.312, 4.122, -7.272], [8.312, 8.352, -7.293], [4.159, 12.466, -7.309], [4.157, 4.122, -7.272], [4.158, 8.352, -7.293], [6.236, 0.015, -5.938], [6.235, 4.14, -5.919], [6.235, 8.309, -5.93], [2.082, 12.477, -5.938], [2.081, 4.14, -5.918], [2.081, 8.309, -5.93], [6.231, 10.385, -4.323], [6.231, 2.077, -4.323], [6.231, 6.231, -4.323], [2.077, 10.385, -4.323], [2.077, 2.077, -4.323], [2.077, 6.231, -4.323], [0.0, 10.385, -2.726], [8.308, 2.077, -2.726], [8.308, 6.231, -2.726], [4.154, 10.385, -2.726], [4.154, 2.077, -2.726], [4.154, 6.231, -2.726], [0.0, 0.0, -1.363], [8.308, 4.154, -1.363], [8.308, 8.308, -1.363], [4.154, 12.462, -1.363], [4.154, 4.154, -1.363], [4.154, 8.308, -1.363], [6.231, 0.0, 0.0], [6.231, 4.154, 0.0], [6.231, 8.308, 0.0], [2.077, 12.462, 0.0], [2.077, 4.154, 0.0], [2.077, 8.308, 0.0], [6.231, 10.385, 1.597], [6.231, 2.077, 1.597], [6.231, 6.231, 1.597], [2.077, 10.385, 1.597], [2.077, 2.077, 1.597], [2.077, 6.231, 1.597], [0.0, 10.385, 3.195], [8.308, 2.077, 3.195], [8.308, 6.231, 3.195], [4.154, 10.385, 3.195], [4.154, 2.077, 3.195], [4.154, 6.231, 3.195], [0.0, 0.0, 4.557], [8.308, 4.154, 4.557], [8.308, 8.308, 4.557], [4.154, 12.462, 4.557], [4.154, 4.154, 4.557], [4.154, 8.308, 4.557], [6.23, 0.068, 5.924], [6.224, 4.106, 5.952], [6.232, 8.287, 5.936], [2.076, 12.494, 5.936], [2.088, 4.121, 5.952], [2.075, 8.291, 5.931], [6.261, 10.431, 7.419], [1.989, 10.394, 7.46], [2.034, 6.209, 7.511], [6.263, 6.182, 7.512], [2.102, 2.074, 7.603], [6.217, 2.079, 7.636], [4.14, 10.538, 8.953], [4.146, 6.187, 9.108], [8.267, 10.529, 9.099], [0.016, 5.95, 9.164], [0.022, 1.983, 9.209], [4.145, 1.99, 9.332], [7.93, 8.234, 9.682], [4.227, 8.479, 10.148], [4.148, 4.091, 10.585], [4.202, 12.295, 10.684], [0.058, 3.444, 11.192], [0.009, 0.85, 11.438], [2.066, 8.209, 11.543], [6.291, 8.296, 11.634], [8.14, 10.253, 11.827], [8.275, 6.324, 11.987], [6.199, 4.449, 12.16], [6.24, 12.104, 12.16], [2.167, 4.455, 12.195], [2.126, 11.993, 12.185], [4.257, 6.462, 12.156], [2.059, 1.992, 13.354], [6.369, 2.04, 13.36], [2.331, 9.69, 13.314], [4.466, 9.461, 14.451], [0.109, 9.44, 14.487], [4.214, 3.242, 14.664], [0.069, 3.284, 14.708], [0.064, 7.083, 14.709], [4.224, 7.116, 14.789], [4.246, 0.907, 14.888], [0.061, 0.921, 14.925], [2.153, 5.173, 15.038], [6.286, 5.174, 15.04], [6.334, 11.493, 14.999], [2.158, 11.608, 15.184], [6.304, 8.3, 16.573], [6.296, 2.094, 16.686], [2.164, 8.316, 16.535], [2.161, 2.106, 16.684], [0.076, 10.366, 16.666], [0.071, 4.146, 16.843], [4.221, 10.36, 16.658], [4.228, 4.137, 16.812], [0.077, 0.223, 17.214], [0.088, 6.481, 17.031], [4.239, 0.221, 17.2], [4.234, 6.474, 17.088], [6.302, 11.277, 18.517], [6.305, 5.039, 18.538], [2.156, 11.274, 18.531], [2.156, 5.039, 18.536], [0.091, 8.775, 18.455], [0.079, 2.56, 18.602], [4.233, 8.802, 18.47], [4.235, 2.57, 18.595], [0.076, 0.239, 19.926], [0.079, 6.446, 19.794], [4.234, 0.246, 19.908], [4.233, 6.45, 19.798], [0.075, 10.354, 20.289], [0.078, 4.109, 20.411], [4.234, 10.362, 20.303], [4.23, 4.111, 20.408], [6.305, 2.116, 20.521], [6.312, 8.346, 20.349], [2.154, 2.112, 20.515], [2.152, 8.344, 20.357], [6.312, 11.441, 22.012], [6.308, 5.239, 21.96], [2.153, 11.441, 22.011], [2.155, 5.238, 21.961], [0.079, 0.994, 22.21], [0.077, 7.286, 21.992], [4.232, 0.992, 22.204], [4.233, 7.29, 21.994], [0.083, 3.354, 22.8], [0.083, 9.602, 22.598], [4.237, 3.353, 22.799], [4.237, 9.606, 22.605], [6.307, 1.734, 24.05], [6.31, 8.12, 23.867], [2.156, 1.735, 24.05], [2.156, 8.12, 23.867], [0.083, 11.893, 24.0], [0.078, 5.802, 23.787], [4.237, 11.895, 23.999], [4.233, 5.803, 23.787]]}, "structure_relaxed_in_r2scan": {"lattice_angstrom": [[8.308, 0.0, 0.0], [0.0, 12.462, 0.0], [-2.012, 5.555, 40.021]], "species": ["Si", "Si", "Si", "Si", "Sc", "Sc", "Si", "Si", "Sc", "Sc", "Si", "Si", "Sc", "Sc", "Sc", "Sc", "As", "As", "As", "As", "As", "As", "In", "In", "In", "In", "In", "In", "As", "As", "As", "As", "As", "As", "Ga", "Ga", "Ga", "Ga", "Ga", "Ga", "As", "As", "As", "As", "As", "As", "In", "In", "In", "In", "In", "In", "As", "As", "As", "As", "As", "As", "Ga", "Ga", "Ga", "Ga", "Ga", "Ga", "As", "As", "As", "As", "As", "As", "In", "In", "In", "In", "In", "In", "As", "As", "As", "As", "As", "As", "Ga", "Ga", "Ga", "Ga", "Ga", "Ga", "As", "As", "As", "As", "As", "As", "In", "In", "In", "In", "In", "In", "As", "As", "As", "As", "As", "As", "Ga", "Ga", "Ga", "Ga", "Ga", "Ga", "As", "As", "Sc", "Sc", "As", "As", "As", "As", "Sc", "Sc", "Sc", "Si", "Si", "Si", "Si", "Si", "Si", "Si", "Si", "Si", "Sc", "Sc", "Sc", "Sc", "Sc", "Sc", "Sc", "Sc", "Si", "Si", "Si", "Si", "Si", "Si", "Si", "Si", "Sc", "Sc", "Sc", "Sc", "Si", "Si", "Si", "Si", "Si", "Si", "Si", "Si", "Si", "Si", "Si", "Si", "Sc", "Sc", "Sc", "Sc", "Sc", "Sc", "Sc", "Sc", "Si", "Si", "Si", "Si", "Si", "Si", "Si", "Si", "Sc", "Sc", "Sc", "Sc", "Si", "Si", "Si", "Si"], "cartesian_positions_angstrom": [[2.082, 3.93, -14.91], [6.235, 3.929, -14.909], [2.081, 10.14, -14.661], [6.236, 10.14, -14.664], [0.008, 12.051, -14.592], [4.155, 12.05, -14.592], [2.082, 1.577, -14.287], [6.235, 1.577, -14.288], [0.003, 5.729, -14.17], [4.159, 5.725, -14.168], [6.236, 7.818, -14.035], [2.081, 7.817, -14.036], [0.007, 9.494, -12.808], [4.157, 9.497, -12.805], [4.16, 2.489, -12.695], [0.003, 2.493, -12.696], [2.082, 4.588, -12.438], [6.234, 4.591, -12.44], [0.003, 12.159, -11.88], [4.158, 12.16, -11.88], [2.082, 8.37, -11.578], [6.235, 8.367, -11.581], [2.078, 1.873, -10.438], [6.235, 1.873, -10.438], [2.08, 10.863, -10.372], [6.235, 10.863, -10.374], [2.079, 6.13, -10.209], [6.233, 6.129, -10.208], [8.31, 2.04, -8.707], [4.156, 2.04, -8.709], [8.311, 10.395, -8.673], [4.157, 10.396, -8.673], [4.156, 6.16, -8.621], [0.002, 6.16, -8.621], [0.001, -0.033, -7.284], [8.31, 4.068, -7.283], [8.31, 8.334, -7.309], [4.156, 12.43, -7.284], [4.155, 4.067, -7.284], [4.156, 8.334, -7.309], [6.233, 0.008, -5.912], [6.232, 4.141, -5.918], [6.232, 8.298, -5.932], [2.079, 12.47, -5.913], [2.078, 4.141, -5.918], [2.078, 8.298, -5.932], [6.231, 10.385, -4.323], [6.231, 2.077, -4.323], [6.231, 6.231, -4.323], [2.077, 10.385, -4.323], [2.077, 2.077, -4.323], [2.077, 6.231, -4.323], [0.0, 10.385, -2.726], [8.308, 2.077, -2.726], [8.308, 6.231, -2.726], [4.154, 10.385, -2.726], [4.154, 2.077, -2.726], [4.154, 6.231, -2.726], [0.0, 0.0, -1.363], [8.308, 4.154, -1.363], [8.308, 8.308, -1.363], [4.154, 12.462, -1.363], [4.154, 4.154, -1.363], [4.154, 8.308, -1.363], [6.231, 0.0, 0.0], [6.231, 4.154, 0.0], [6.231, 8.308, 0.0], [2.077, 12.462, 0.0], [2.077, 4.154, 0.0], [2.077, 8.308, 0.0], [6.231, 10.385, 1.597], [6.231, 2.077, 1.597], [6.231, 6.231, 1.597], [2.077, 10.385, 1.597], [2.077, 2.077, 1.597], [2.077, 6.231, 1.597], [0.0, 10.385, 3.195], [8.308, 2.077, 3.195], [8.308, 6.231, 3.195], [4.154, 10.385, 3.195], [4.154, 2.077, 3.195], [4.154, 6.231, 3.195], [0.0, 0.0, 4.557], [8.308, 4.154, 4.557], [8.308, 8.308, 4.557], [4.154, 12.462, 4.557], [4.154, 4.154, 4.557], [4.154, 8.308, 4.557], [6.232, 0.061, 5.921], [6.222, 4.105, 5.932], [6.227, 8.294, 5.927], [2.08, 12.491, 5.933], [2.091, 4.121, 5.941], [2.08, 8.291, 5.92], [6.26, 10.427, 7.452], [2.017, 10.384, 7.478], [2.042, 6.212, 7.516], [6.241, 6.181, 7.504], [2.112, 2.07, 7.607], [6.233, 2.078, 7.63], [4.151, 10.554, 9.001], [4.151, 6.223, 9.103], [8.295, 10.524, 9.106], [-0.0, 5.963, 9.123], [0.028, 2.102, 9.191], [4.168, 2.0, 9.301], [7.861, 8.238, 9.65], [4.308, 8.515, 10.23], [4.176, 4.102, 10.567], [4.202, 12.346, 10.745], [0.045, 3.363, 11.362], [0.03, 0.774, 11.296], [2.044, 8.236, 11.602], [6.352, 8.298, 11.686], [8.337, 10.199, 11.899], [8.305, 6.318, 11.951], [6.193, 4.435, 12.17], [6.296, 12.078, 12.132], [2.188, 4.462, 12.184], [2.087, 12.058, 12.096], [4.236, 6.479, 12.133], [2.083, 1.986, 13.36], [6.344, 2.0, 13.386], [2.194, 8.43, 13.911], [4.414, 9.503, 14.501], [-0.135, 9.445, 14.545], [4.191, 3.221, 14.652], [0.079, 3.26, 14.676], [-0.025, 7.078, 14.66], [4.322, 7.138, 14.763], [4.196, 0.887, 14.866], [0.087, 0.898, 14.923], [2.173, 5.202, 15.036], [6.263, 5.114, 15.047], [6.29, 11.519, 15.023], [2.165, 11.419, 14.947], [6.293, 8.348, 16.508], [6.283, 2.117, 16.679], [2.144, 8.331, 16.579], [2.155, 2.102, 16.68], [0.097, 10.413, 16.686], [0.078, 4.142, 16.795], [4.194, 10.384, 16.696], [4.212, 4.135, 16.788], [0.062, 0.272, 17.247], [0.074, 6.467, 17.019], [4.222, 0.236, 17.204], [4.208, 6.466, 17.089], [6.299, 11.242, 18.488], [6.303, 5.006, 18.514], [2.143, 11.273, 18.508], [2.139, 5.002, 18.525], [0.054, 8.827, 18.472], [0.072, 2.593, 18.589], [4.231, 8.826, 18.49], [4.216, 2.593, 18.594], [0.069, 0.268, 19.913], [0.06, 6.471, 19.749], [4.226, 0.276, 19.894], [4.229, 6.46, 19.763], [0.071, 10.395, 20.292], [0.067, 4.129, 20.415], [4.221, 10.404, 20.302], [4.223, 4.122, 20.422], [6.3, 2.16, 20.485], [6.301, 8.392, 20.381], [2.146, 2.159, 20.489], [2.141, 8.391, 20.375], [6.302, 11.528, 21.936], [6.301, 5.315, 21.901], [2.144, 11.533, 21.939], [2.146, 5.315, 21.898], [0.068, 1.088, 22.17], [0.069, 7.32, 21.961], [4.225, 1.082, 22.164], [4.224, 7.323, 21.967], [0.068, 3.456, 22.847], [0.068, 9.636, 22.563], [4.222, 3.45, 22.846], [4.225, 9.639, 22.567], [6.303, 1.742, 24.03], [6.3, 8.1, 23.827], [2.145, 1.742, 24.034], [2.146, 8.099, 23.822], [0.068, 11.958, 23.951], [0.07, 5.852, 23.752], [4.224, 11.954, 23.95], [4.223, 5.85, 23.753]]}}], "notes_on_the_results": {"notes": ["in cells 1 and 2 the two interfaces together are rich in the semiconductor's anions, as the search could choose among a face's endings and add atoms; a real contact with fewer to draw on could have another barrier", "at electron barriers under 0.17 eV the Fermi level is inside r²SCAN's own conduction band, whose electrons may hold the barrier up", "a negative interface energy may mean that the two crystals gain by reacting, or may come from where a free chemical potential was put in its range. The barrier is that of the arrangements found, and another search could give a different one", "the search could add or remove atoms at the chemical potentials given, as if from a reservoir, and the interface energy includes what that gained; had the two crystals been their only source, with pure elements left over or the alloy's proportions shifted, the same cells would give 0.81 J/m², or less if those elements reacted in turn", "along (001) this ordered alloy is a stack of pure planes, and the search tried only three of each face's four endings, so which parent compound's layer meets the contact, and a surplus of up to a plane, may come from that limit or from only a slight preference", "the calculated gap is 0.2 to 0.4 eV narrower than the measured one"]}, "run_times": ["structure search with the learned potential PET-MAD, 3 runs (135 to 190 atoms): 668 to 933 s each on 16 vCPUs (AMD EPYC).", "r²SCAN relaxation in our DFT code, 2 runs (135 to 188 atoms): 95 to 1,021 s each on 16 vCPUs (AMD EPYC, Intel Xeon).", "r²SCAN single point in our DFT code (135 atoms): 399 s on 16 vCPUs (AMD EPYC).", "r²SCAN single point in our DFT code (188 atoms): 150 s on 60 vCPUs (AMD EPYC)."]}